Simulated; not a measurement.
{"formula": "SrBi2Ta2O9", "space_group": "Cmc2_1", "property": "a dopant's or impurity's charge states, levels and formation energy", "of": {"defect": "B on O's site", "site": ["O", "8b", 0.1567, 0.317, 0.4776]}, "series": ["Guests on O's site in SrBi2Ta2O9 (Cmc2_1)", "B on O's site in different crystals"], "results": {"r²SCAN": {"method": {"name": "r²SCAN supercell at one k-point, searched from several starting structures in PBEsol, corrected for its size, and set against HSE06's band edges, with the energies of the states that are stable or nearly so from a larger supercell of 252 atoms", "program": "VASP 6.6.1 for the supercells and the alignment of the band edges, and our DFT code for the host's permittivities, gap in HSE06 and competing phases, with our own scripts for the search, the relaxations and the size correction", "known_error": "As it's run here, against 16 measured levels of s and p elements on a site (12 in Si or Ge), this method was 0.09 eV off on average, or 7% of the gap (34% at worst), where guessing mid-gap is 31% off. That passed our mark. It gave no value for 2 more. The tests of the method as it's run here weren't blind: the calculation, and our rules for which values count, were refined after results on those cases had been seen, though nothing was fitted to them. Formation energies were checked only for 8 interstitial 3d metals in Si, and were 0.43 eV (16%) from measured ones on average, and mostly too low.", "formation_energies": "They are VASP's, all lowered by 0.37 eV, which is our DFT code's difference from it on single points at a charge of +5, each with its own elements. That is because VASP's PAW files here are lighter. At a charge of −3 the shifted energy still lies about 0.25 eV below our DFT code's. The codes' difference can change with the guest's valence and bonds, so at another charge most of that shift may not apply."}, "values": {"host_band_gap_in_HSE06_eV": 3.77, "stable_charges": [5, -3], "transition_levels": [{"charges": "+5/-3", "above_valence_band_eV": 3.55, "below_conduction_band_eV": 0.22}], "formation_energy_with_fermi_level_at_valence_band_top_eV": {"+5": -10.65, "0": 7.64, "-1": 10.99, "-2": 14.99, "-3": 17.76}, "formation_energy_with_fermi_level_in_mid_gap_eV": -1.23, "growth_for_these_energies": {"favours_the_defect": "most", "chemical_potentials_from_elements_at_0_K_eV": {"B": -3.26, "O": -2.25}, "in_equilibrium_with": ["elemental Bi", "solid BiTaO₄ from the Materials Project", "solid SrB₄O₇ from the Materials Project", "solid SrTa₂O₆ from the Materials Project"]}}, "bader_charges": {"method": "Bader's partition of r²SCAN's density in our DFT code, on VASP's structures and spins, in units of e. They are usually much smaller than formal charges.", "by_the_cell's_charge": {"+5": {"guest": 2.4, "atom_that_it_replaces": -1.25, "nearest_neighbours": [{"element": "O", "count": 3, "mean_charge": -1.52, "in_the_perfect_crystal": -1.27}]}, "−3": {"guest": -1.21, "atom_that_it_replaces": -1.25, "nearest_neighbours": [{"element": "Bi", "count": 3, "mean_charge": 1.56, "in_the_perfect_crystal": 1.98}, {"element": "Ta", "count": 1, "mean_charge": 2.55, "in_the_perfect_crystal": 3.02}]}}}, "second_code": {"method": "Our DFT code repeated the stable states in r²SCAN as single points on VASP's structures and spins, with its own PAW files and its own energies of the elements. It then searched each for a lower electronic state, with the spin free and the atoms held. The structures, the band edges, any change in a larger supercell and any hydrogen-like estimate are taken from the first calculation, so those aren't checked.", "levels_above_valence_band": {"(+5/−3)": {"VASP_eV": 3.55, "dft_eV": 3.58, "difference_as_percent_of_the_gap": 0.8}}, "formation_energy_from_the_elements_in_mid_gap": {"dft_eV": -2.24, "difference_as_percent": -20.0}, "search_by_charge": {"+5": "It found no state more than 0.05 eV lower.", "−3": "It found no state more than 0.05 eV lower."}}}, "HSE06": {"method": {"name": "HSE06 supercell at one k-point, with the atoms relaxed from where r²SCAN left them after a search in PBEsol, and corrected for its size, with r²SCAN's changes of energy in a larger supercell of 252 atoms", "program": "Our DFT code, after the semilocal runs in VASP 6.6.1, with our own scripts for the search, the relaxations and the size correction", "known_error": "As it's run here, against 18 measured levels of s and p elements on a site (13 in Si or Ge), this method was 0.08 eV off on average, or 9% of the gap (36% at worst), and mostly too high, where guessing mid-gap is 32% off. That passed our mark. The tests of the method as it's run here weren't blind: the calculation, and our rules for which values count, were refined after results on those cases had been seen, though nothing was fitted to them."}, "values": {"host_band_gap_eV": 3.76, "stable_charges": [5, -3], "transition_levels": [{"charges": "+5/-3", "above_valence_band_eV": 3.61, "below_conduction_band_eV": 0.15}]}}, "DD-RSH-CAM": {"method": {"name": "DD-RSH-CAM supercell at one k-point, with the atoms relaxed from where r²SCAN left them after a search in PBEsol, and corrected for its size, with r²SCAN's changes of energy in a larger supercell of 252 atoms", "program": "Our DFT code, after the semilocal runs in VASP 6.6.1, with our own scripts for the search, the relaxations and the size correction", "known_error": "As it's run here, against 16 measured levels of s and p elements on a site (13 in Si or Ge), this method was 0.10 eV off on average, or 10% of the gap (42% at worst), and mostly too high, where guessing mid-gap is 31% off. That passed our mark. It gave no value for 2 more. The tests of the method as it's run here weren't blind: the calculation, and our rules for which values count, were refined after results on those cases had been seen, though nothing was fitted to them."}, "values": {"stable_charges": null, "transition_levels": null}}}, "formation_energy_from_the_elements_in_mid_gap": {"about": "The guest comes from its element at 0 K, and any atom that it replaces returns to its own, so no compound limits their chemical potentials. The Fermi level is in the middle of HSE06's gap, and each method has its own lowest charge there. The elements have r²SCAN's structures and magnetic orders in each method, but for weak moments and moves worth under 0.05 eV, and any change that r²SCAN found in a larger supercell is added in each. Unless it's noted otherwise, the r²SCAN and rev-vdW-DF2 values are VASP's, shifted by our DFT code's difference from it on single points in r²SCAN. The HSE06 value comes from the same code and supercells as its levels, with no dispersion forces. The rev-vdW-DF2 value comes from single points in VASP on r²SCAN's structures and spins, at each charge within 0.5 eV of the lowest in r²SCAN. HSE06's and rev-vdW-DF2's formation energies haven't been checked against measurements. The shift of VASP's values is 0.37 eV downwards.", "r²SCAN": {"program": "VASP, shifted towards our DFT code", "charge": 5, "energy_eV": -2.24}, "HSE06": {"program": "our DFT code", "charge": 5, "energy_eV": -2.77, "by_charge_with_fermi_level_at_valence_band_top_eV": {"+5": -12.16, "−3": 16.69}}, "rev-vdW-DF2": {"program": "VASP, shifted towards our DFT code", "charge": 5, "energy_eV": -1.74}, "agreement": {"on_the_sign": "they agree", "spread_eV": 1.03, "spread_as_percent_of_the_mean_size": 46}}, "explaining_quantities": {"about": "These are for the first supercell, and the charges that came out stable, except those whose energy is only an estimate. Each functional relaxes from the last one's structure, and stops once it's predicted to gain under 8 meV more (16 in r²SCAN, after its first step), so distances may be a few hundredths of an Å off its own minimum, or still the last one's. One k-point can split bonds that should be equal, by as much as 6% for a soft centre in a narrow gap, and so a splitting of that size doesn't show a real distortion. A guest's move off its site may be false too. Orbitals are Kohn–Sham ones at the supercell's one k-point, which misses the band edges, and count from that functional's own valence-band top with no correction for the cell's charge, so they aren't transition levels. The nearest atoms needn't all be bonded.", "host_band_edges_on_r²SCAN's_structure_with_the_mean_potentials_aligned": {"r²SCAN": {"valence_band_top_eV": 0.0, "conduction_band_bottom_eV": 2.92}, "HSE06": {"valence_band_top_eV": -0.57, "conduction_band_bottom_eV": 3.2}}, "host_static_permittivity_in_r²SCAN_principal_values": [65.8, 75.7, 85.4], "r²SCAN": {"moments_and_shares": "within VASP's atomic spheres", "nearest_atoms_of_the_replaced_atom_Å": {"Ta": [1.89]}, "by_charge": {"+5": {"nearest_atoms_Å": {"O": [1.37, 1.41]}, "guest_off_its_site_Å": 1.83, "largest_move_of_a_host_atom_Å": 2.67, "the_cell's_moment_μB": 0, "highest_filled_orbital": {"eV": -0.07, "percent_on_the_guest": 0}, "lowest_empty_orbital": {"eV": 3.27, "percent_on_the_guest": 0}}, "-3": {"nearest_atoms_Å": {"Ta": [2.13], "Bi": [2.42, 2.44, 2.55]}, "guest_off_its_site_Å": 0.61, "largest_move_of_a_host_atom_Å": 0.62, "the_cell's_moment_μB": 0, "highest_filled_orbital": {"eV": 1.73, "percent_on_the_guest": 22}, "lowest_empty_orbital": {"eV": 3.21, "percent_on_the_guest": 0}}}}, "HSE06": {"moments_and_shares": "Hirshfeld's and Voronoi's, in our DFT code", "nearest_atoms_of_the_replaced_atom_Å": {"Ta": [1.88]}, "by_charge": {"+5": {"nearest_atoms_Å": {"O": [1.36, 1.4]}, "guest_off_its_site_Å": 1.82, "largest_move_of_a_host_atom_Å": 2.69, "the_cell's_moment_μB": 0, "highest_filled_orbital": {"eV": -0.09, "percent_on_the_guest": 0}, "lowest_empty_orbital": {"eV": 4.15, "percent_on_the_guest": 0}}, "-3": {"nearest_atoms_Å": {"Ta": [2.16], "Bi": [2.37, 2.4, 2.5]}, "guest_off_its_site_Å": 0.63, "largest_move_of_a_host_atom_Å": 0.7, "the_cell's_moment_μB": 0, "highest_filled_orbital": {"eV": 1.96, "percent_on_the_guest": 37}, "lowest_empty_orbital": {"eV": 4.06, "percent_on_the_guest": 0}}}}}, "structure": {"host": {"relaxed_in": "r²SCAN", "relaxed_by": "our DFT code", "cell": {"a": 25.143, "b": 5.553, "c": 5.558}, "sites": [["Sr", "4a", 0, 0.2478, 0], ["Bi", "8b", 0.1999, 0.2819, 0.0875], ["Ta", "8b", 0.0833, 0.2521, 0.4973], ["O", "4a", 0, 0.2068, 0.4833], ["O", "8b", 0.0675, 0.4914, 0.7453], ["O", "8b", 0.0836, 0.0127, 0.2263], ["O", "8b", 0.1567, 0.317, 0.4776], ["O", "8b", 0.2503, 0.0204, 0.2961]], "starting_structure": "a measured one from the Crystallography Open Database"}, "defect_in_r²SCAN": {"supercell_vectors_Å": [[0.0, 0.0, -11.117], [0.0, 11.105, -5.558], [12.571, -2.776, 0.0]], "the_16_nearest_atoms_from_the_guest_by_charge_Å": {"+5": [["O", 0.59, -0.84, 0.87], ["O", 0.57, 0.77, -0.97], ["O", -1.41, 0.03, 0.03], ["Ta", -1.29, 1.46, -1.6], ["Ta", -1.29, -1.63, 1.48], ["Bi", 1.67, -1.97, -1.42], ["O", -1.16, -2.74, -0.18], ["Bi", 1.71, 1.32, 2.12], ["O", -1.17, 2.87, -0.27], ["O", -1.44, -0.15, -2.78], ["O", -1.44, -0.25, 2.81], ["O", -1.08, 2.49, 2.52], ["Sr", -3.27, 1.32, 1.39], ["O", -3.19, 1.52, -1.51], ["Sr", -3.25, -1.51, -1.46], ["O", -3.18, -1.75, 1.36]], "-3": [["Ta", -2.13, -0.12, -0.13], ["Bi", 0.36, 2.36, 0.34], ["Bi", 0.39, 0.04, -2.41], ["Bi", 2.55, -0.18, 0.11], ["O", 1.8, 1.49, -1.45], ["O", 1.76, -1.6, -1.51], ["O", 1.91, 1.42, 1.65], ["O", 1.81, -1.69, 1.6], ["Bi", 0.59, 0.07, 3.02], ["Bi", 0.55, -3.03, 0.3], ["O", -2.46, -1.63, 1.09], ["O", -2.67, 1.19, 1.24], ["O", -2.3, -1.41, -1.69], ["O", -2.59, 1.33, -1.51], ["O", -0.5, 2.3, 2.56], ["O", -0.48, 2.3, -3.08]]}}}, "notes": {"on all the methods": ["Charges from +5 to −3 were calculated, in a supercell of 112 atoms whose images lie 11.1 Å apart. There, at one mean-value k-point, away from Γ, VASP relaxed 254 defect structures with PBEsol, and then, with r²SCAN, the best at each charge that the defect held. A relaxation stops, often at its first step in the second functional, once it is predicted to gain under 4 meV more in the first or 8 meV in the second (16 after its first step), and that gain is counted. One that runs out of steps may have up to 50 meV left. The size correction (after Kumagai and Oba) uses a static permittivity of 66 to 85 by axis. Of the structures in PBEsol, 40 began from random distortions on the reported site, at charges of +5, 0, −1 and −3. Where PBEsol left other forms near the best there, the lowest few were relaxed in r²SCAN too. Last, ten in PBEsol began from the best structure of a nearby charge. That stage found no clearly lower state that is counted. Each of three sites of O had its own search through the charges. The numbers here are for the site O4, on which the defect costs least in r²SCAN, to within 0.05 eV, at a charge of +5. Of the five sites that O has, only three were calculated.", "An element's sites are numbered in the order in which the structure lists them.", "Every value leaves out spin–orbit coupling, which in r²SCAN narrows the host's gap by 0.02 eV (1%).", "The host was relaxed with its symmetry kept. On a coarser k-mesh that both codes took, VASP's gap with the supercell's PAW files differs from our DFT code's in HSE06 by −0.061 eV (−1.6%), and in DD-RSH-CAM by −0.062 eV (−1.4%). The conduction-band bottom is set by our DFT code's gap, so depths below it from VASP's cells would change by as much against VASP's own.", "DD-RSH-CAM's share of exact exchange comes from the electronic permittivity in r²SCAN, and wasn't made self-consistent. Fitted to the screening in the random-phase approximation on r²SCAN's bands, its inverse range is 1.40 Å⁻¹.", "The search can still miss a lower structure. In 91 settled defects of a random sample, twelve further random starting structures at each charge that they held lowered the least energy at some Fermi level by over 0.1 eV in 11, in r²SCAN's first supercell. The median of those falls was 0.4 eV (17% of the gap), and the largest 1.9 eV. Counting unstable charges too, 27 of 424 states fell by over 0.1 eV. This record's values include no such further random structures.", "To scale any error here, 0.1 eV is 2.7% of this crystal's gap in HSE06. The tests and other runs of ours that the methods' notes cite mostly used earlier builds of the programs."], "on r²SCAN": ["Aligned by the mean electrostatic potential, HSE06's valence-band top lies 0.57 eV below r²SCAN's, and its conduction-band bottom 0.28 eV above r²SCAN's, whose gap is 2.92 eV with the supercell's settings. Unless it is said below, a deep level stays put while those edges move, so its depth changes by that edge's shift.", "With r²SCAN, VASP also relaxed the states that are stable or nearly so in a larger supercell, of 252 atoms whose images lie 15.1 Å apart, and corrected them likewise. That changed their energies by −0.12 eV at +5, +0.03 eV at +4, +0.04 eV at +3, −0.14 eV at +2, −0.11 eV at +1, −0.03 eV at 0, +0.01 eV at −1, −0.06 eV at −2 and −0.10 eV at −3. The results include those changes, while the structures are the first cell's. Any other charge takes the change of the nearest one that was repeated. Counting from the valence-band top, the first cell alone gave (+5/−3) at 3.55 eV. A still larger cell might move the formation energy by up to as much again, either way.", "The level (+5/−3) takes more than one electron at once (negative U), and there the charge +4 lies 0.18 eV higher by a hydrogen-like estimate, +3 lies 0.38 eV higher by a hydrogen-like estimate, +2 lies 0.58 eV higher by a hydrogen-like estimate, +1 lies 0.79 eV higher by a hydrogen-like estimate, 0 lies 0.53 eV higher, −1 lies 0.33 eV higher and −2 lies 0.78 eV higher.", "At a charge of −3, it has 1 Ta at 2.13 Å and 3 Bi at 2.42 to 2.55 Å, where O had 1 Ta at 1.88 Å and 2 Bi at 2.43 to 2.55 Å, and lies 0.6 Å off the site.", "At a charge of −1 it or the atoms near it can rearrange, but the best such structure that was found misses being stable by 0.33 eV where it comes nearest: it has 1 O at 1.40 Å and 1 Ta at 2.08 Å, where O had 1 Ta at 1.88 Å, and lies 0.7 Å off the site, and one O atom has moved 1.1 Å towards the defect's site.", "That near the conduction-band bottom, and at so high a charge, (+5/−3) may not lie in the gap at all, given the error of the correction for the cell's size. At a charge of +5 the correction for the cell's size is 0.5 eV. It takes the charge as a point, and hasn't been tested here at so high a charge, so what rests on that state is less sure than usual.", "The levels on the other sites are only for information, and are from r²SCAN's energies in the first supercell, counted from HSE06's valence-band top. On O3 it costs 1.14 eV more in mid-gap, and has (+5/+3) at 3.46 eV; (+3/+2) at 3.62 eV; (+2/−3) unsettled at 3.64 eV. On O1 it costs 2.04 eV more in mid-gap, and has (+5/+3) unsettled at 3.59 eV; (+3/−3) at 3.68 eV. So a lower state on another site may have been missed.", "O₂ is taken as no richer than at 1000 K and 1 bar, and all else is at 0 K. With the Fermi level less than 2.13 eV above the valence-band top its energy is below zero, so it would form until it had pushed the Fermi level back.", "In such a compound of Bi and Ta, HSE06's gap may be too wide as well as too narrow, and the levels' depths err with it. The edges' error also passes into the formation energies of charged states, and of those with a shallow or localised carrier.", "The chemical potentials rest on energies at 0 K in r²SCAN, by our DFT code, of the elements, the host and any competing phases, each relaxed within its symmetry and searched for lower magnetic states in small cells. Those phases were picked from lists of known and predicted crystals by earlier calculations and learned potentials' estimates, so one may have been missed. Unmeasured cells that seem to be only the host with a little of the guest weren't counted.", "Only the nearest neighbours are listed, so longer bonds may be left out."], "on HSE06": ["Our DFT code then relaxed the perfect cell and ten of the defect's structures in HSE06, on the same lattice. The perfect cell's atoms moved by up to 0.07 Å, which gained 0.29 eV, and the defect's structures were given the same moves beforehand. The valence-band top and the gap of 3.76 eV are HSE06's by our DFT code for the crystal's own cell, whose atoms were relaxed likewise, but on a k-mesh and with its symmetry kept. That narrowed the gap by 0.01 eV.", "At each structure's end our DFT code searched for a lower electronic state, with the net spin free. The atoms were held in that search, so it can miss a state that is lower only once they have moved. For the states that count it found none more than 0.03 eV lower.", "With r²SCAN, VASP also relaxed the states that are stable or nearly so in a larger supercell, of 252 atoms whose images lie 15.1 Å apart, and corrected them likewise. That changed their energies by −0.12 eV at +5, +0.03 eV at +4, +0.04 eV at +3, −0.14 eV at +2, −0.11 eV at +1, −0.03 eV at 0, +0.01 eV at −1, −0.06 eV at −2 and −0.10 eV at −3. HSE06 wasn't run in that cell, and its energies at those charges are given the same changes. Any other charge takes the change of the nearest one that was repeated.", "As the Fermi level rises through the gap, the defect's charge goes from +5 to −3. (+5/−3) lies 3.61 eV above the valence-band top and 0.15 eV below the conduction-band bottom. It takes more than one electron at once (negative U), and there the charge +4 lies 0.12 eV higher by a hydrogen-like estimate, +3 lies 0.25 eV higher by a hydrogen-like estimate, +2 lies 0.39 eV higher by a hydrogen-like estimate, +1 lies 0.53 eV higher by a hydrogen-like estimate, 0 lies 0.68 eV higher by a hydrogen-like estimate, −1 lies 0.46 eV higher and −2 lies 0.92 eV higher.", "Counting from the valence-band top, the study from r²SCAN's energies, in HSE06's gap of 3.77 eV on r²SCAN's structure, has (+5/−3) at 3.55 eV.", "At a charge of −3, it has 1 Ta at 2.16 Å and 3 Bi at 2.37 to 2.50 Å, where O had 1 Ta at 1.87 Å and 1 Bi at 2.37 Å, and lies 0.6 Å off the site, and one Bi atom has moved 0.7 Å towards the defect's site.", "At a charge of −1 it can rearrange, but the best such structure that was found misses being stable by 0.46 eV where it comes nearest: it has 1 O at 1.40 Å, where O had 1 Ta at 1.87 Å (of which 1 Ta is now 2.08 Å away), and lies 0.8 Å off the site, and one O atom has moved 1.0 Å towards the defect's site.", "The defect's own relaxation in HSE06 gained 0.17 eV at +5, 0.10 eV at +4, 0.07 eV at +3, 0.11 eV at +2, 0.12 eV at +1, 0.10 eV at 0, 0.09 eV at −1, 0.18 eV at −2 and 0.17 eV at −3.", "That near the conduction-band bottom, and at so high a charge, (+5/−3) may not lie in the gap at all, given the error of the correction for the cell's size. At a charge of +5 the correction for the cell's size is 0.6 eV. It takes the charge as a point, and hasn't been tested here at so high a charge, so what rests on that state is less sure than usual.", "The levels on the other sites are only for information, and are from r²SCAN's energies in the first supercell, counted from HSE06's valence-band top. On O3 it costs 1.14 eV more in mid-gap, and has (+5/+3) at 3.46 eV; (+3/+2) at 3.62 eV; (+2/−3) unsettled at 3.64 eV. On O1 it costs 2.04 eV more in mid-gap, and has (+5/+3) unsettled at 3.59 eV; (+3/−3) at 3.68 eV. So a lower state on another site may have been missed.", "In such a compound of Bi and Ta, HSE06's gap may be too wide as well as too narrow, and the levels' depths err with it.", "Only the nearest neighbours are listed, so longer bonds may be left out."], "on DD-RSH-CAM": ["Our DFT code then relaxed the perfect cell and ten of the defect's structures in DD-RSH-CAM, on the same lattice. The perfect cell's atoms moved by up to 0.13 Å, which gained 1.07 eV, and the defect's structures were given the same moves beforehand. The valence-band top and the gap of 4.43 eV are DD-RSH-CAM's by our DFT code for the crystal's own cell, whose atoms were relaxed likewise, but on a k-mesh and with its symmetry kept. That narrowed the gap by 0.03 eV. DD-RSH-CAM's share of exact exchange falls from 100% at short range to 19% at long range, which is the inverse of the crystal's electronic permittivity, and is half way between at 0.3 Å. Where a band edge is made of d levels whose shell isn't full, DD-RSH-CAM's gap can be far too wide: by 1 to 3 eV in the monoxides from MnO to NiO (Liu et al., 2020, J. Phys.: Condens. Matter 32, 015502). In our tests it is 0.7 eV too wide in TiO₂, whose shell is empty, and in LiCoO₂, whose cobalt has no moment, it is 6.5 eV where HSE06 gives 4.2.", "At each structure's end our DFT code searched for a lower electronic state, with the net spin free. The atoms were held in that search, so it can miss a state that is lower only once they have moved. For the states that count it found none more than 0.03 eV lower.", "With r²SCAN, VASP also relaxed the states that are stable or nearly so in a larger supercell, of 252 atoms whose images lie 15.1 Å apart, and corrected them likewise. That changed their energies by −0.12 eV at +5, +0.03 eV at +4, +0.04 eV at +3, −0.14 eV at +2, −0.11 eV at +1, −0.03 eV at 0, +0.01 eV at −1, −0.06 eV at −2 and −0.10 eV at −3. DD-RSH-CAM wasn't run in that cell, and its energies at those charges are given the same changes. Any other charge takes the change of the nearest one that was repeated.", "Its levels in DD-RSH-CAM aren't settled, since not every run finished soundly.", "Counting from the valence-band top, the study from r²SCAN's energies, in HSE06's gap of 3.8 eV, has (+5/−3) at 3.55 eV. That puts (+5/−3) 0.22 eV below HSE06's conduction-band bottom.", "These further numbers aren't settled. By DD-RSH-CAM's own states, at +5, +3, +2, +1, 0, −1, −2 and −3, (+5/−3) lies 0.34 eV below the conduction-band bottom."]}, "run_times": ["HSE06 single point, with a search for lower states, in our DFT code (112 atoms): 1,258 s on 8 vCPUs (AMD EPYC).", "HSE06 relaxation, with a search for lower states, in our DFT code, 11 runs (112 atoms): 1,532 to 10,907 s each on 8 vCPUs (AMD EPYC, Intel Xeon).", "HSE06 band edges of the host in our DFT code (28 atoms): 61 s on 16 vCPUs (AMD EPYC).", "HSE06 relaxation of the host's own cell in our DFT code (28 atoms): 318 s on 8 vCPUs (AMD EPYC).", "HSE06 band edges of the host in our DFT code (28 atoms): 111 s on 8 vCPUs (AMD EPYC).", "DD-RSH-CAM single point, with a search for lower states, in our DFT code (112 atoms): 2,037 s on 8 vCPUs (AMD EPYC).", "DD-RSH-CAM relaxation, with a search for lower states, in our DFT code, 10 runs (112 atoms): 2,692 to 16,835 s each on 8 vCPUs (AMD EPYC, Intel Xeon).", "DD-RSH-CAM band edges of the host in our DFT code (28 atoms): 129 s on 16 vCPUs (AMD EPYC).", "DD-RSH-CAM relaxation of the host's own cell in our DFT code (28 atoms): 524 s on 8 vCPUs (AMD EPYC).", "DD-RSH-CAM band edges of the host in our DFT code (28 atoms): 783 s on 8 vCPUs (Intel Xeon).", "DD-RSH-CAM relaxation, with a search for lower states, in our DFT code, which ended unfinished: 21,607 s on 8 vCPUs (Intel Xeon).", "HSE06 single point of a reference in our DFT code, 2 runs (2 to 12 atoms): 10 to 20 s each on 8 vCPUs (AMD EPYC).", "r²SCAN single point, with a search for lower states, in our DFT code, 3 runs (112 atoms): 255 to 443 s each on 8 vCPUs (Intel Xeon).", "r²SCAN single point of a reference in our DFT code, 2 runs (2 to 12 atoms): 4 to 9 s each on 8 vCPUs (AMD EPYC)."]}